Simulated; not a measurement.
{"formula": "Cr2O5", "space_group": "Pmmn", "property": "magnetic ordering temperature, exchange couplings and magnons", "method": {"name": "r²SCAN linear response, with a classical Monte Carlo", "program": "The DFT code and UppASD 6.0.2"}, "notes": ["These values belong to the calculated collinear order, which may well not be the real one, and another order would have others.", "The spins are turned slightly, with all the electrons free to relax, and the energy is mapped on E = −Σ J e·e over pairs of unit vectors, so a positive J favours parallel spins.", "The magnons are from linear spin-wave theory without anisotropy.", "The response leaves out the U with which the crystal was relaxed.", "The Curie–Weiss temperature is much rougher than an ordering temperature, and can have the wrong sign where couplings compete.", "A coupling's neighbours are the number of such pairs that an atom of its first site has, on average.", "With the same couplings, quantum spins S would have mean-field and Curie–Weiss temperatures (S + 1)/S times as large as these classical ones.", "An element's sites are numbered as they come in the structure.", "The remaining notes are on the crystal's structure and ground state.", "In our tests on oxides, the gap in r²SCAN with a U missed measured ones by 0.5 eV on average, and was about as often too wide as too narrow.", "r²SCAN+U+rVV10 can choose the wrong magnetic order, or give one to a crystal that really has none."], "caution": "Some of these results are doubtful; see the notes after them.", "structure": {"origin_choice": 2, "cell": {"a": 3.588, "b": 10.803, "c": 4.56}, "sites": [["Cr", "4e", 0.25, 0.0971, 0.1209], ["O", "2a", 0.25, 0.25, 0.9892], ["O", "4e", 0.25, 0.1013, 0.4597], ["O", "4e", 0.25, 0.5693, 0.9887]], "relaxed_in": "r²SCAN+U+rVV10 (U = 1 eV on Cr)", "starting_structure": "a calculated one from the Alexandria database"}, "values": {"neel_temperature_K": 78, "mean_field_temperature_K": 378, "curie_weiss_temperature_K": -207, "model_keeps_the_order": true, "magnon_bandwidth_meV": 230, "fastest_magnon_speed_km_per_s": 56, "slowest_magnon_speed_km_per_s": 2.7, "mean_spins_with_what_they_induce_μB": {"Cr": 0.76}, "chief_couplings": [{"pair": "Cr–Cr", "distance_Å": 2.97, "neighbours": 2, "spins": "parallel", "J_meV": 4.1}, {"pair": "Cr–Cr", "distance_Å": 3.3, "neighbours": 1, "spins": "opposed", "J_meV": -72.7}, {"pair": "Cr–Cr", "distance_Å": 3.59, "neighbours": 2, "spins": "parallel", "J_meV": 6.6}, {"pair": "Cr–Cr", "distance_Å": 4.88, "neighbours": 2, "spins": "opposed", "J_meV": -1.8}, {"pair": "Cr–Cr", "distance_Å": 5.8, "neighbours": 4, "spins": "opposed", "J_meV": 0.08}, {"pair": "Cr–Cr", "distance_Å": 5.8, "neighbours": 4, "spins": "parallel", "J_meV": 0.04}]}, "measured": ["Measured on Cr2O5 (phase not stated): Curie-Weiss temperature -140 K.", "Measured on Cr2O5 (phase not stated): Néel temperature 100 K."], "ground_state": {"method": "r²SCAN+U+rVV10", "program": "dft", "energy_above_hull_meV_per_atom": 111, "magnetic_order": "antiferromagnetic"}, "notes_on_the_results": {"notes": ["In this calculation it is an insulator. The moment on O2 (0.12 μB) counts as induced, and not as a spin. Induced moments are by Hirshfeld's partitioning.", "All of one atom's couplings add up to: Cr +97.8 meV. In such a sum each counts as positive where it favours this order. The model fades them out between 7 and 14 Å, and each sum is of the faded ones, though the chief couplings are given whole. In the model, parallel spins lie 76 meV per spin above this order, with the structure held.", "In the model this order is stable against every small turn, so no spiral, canting or other order lies lower.", "In one direction its order has next to no stiffness, since its layers or chains are hardly coupled or since couplings cancel, and a lone layer or chain of such spins never quite orders. So the Monte Carlo's figure is only an estimate: the temperature at which the order spreads across the finite sample that was simulated, or across one of its layers. Whether and where the real crystal orders would depend on its anisotropy and on quantum fluctuations, which are left out.", "The response is on a k-mesh of 120 points, with a smearing of 0.05 eV.", "For Cr, Mn, Fe and Ni, r²SCAN's couplings are usually too strong (judging by Alaei et al., arXiv:2504.15764). Classical spins order too low, which partly hides that in the temperature.", "The remaining notes are on the crystal's structure and ground state.", "Only estimates put some other structures of this formula higher, so one may still be lower. They rest on stored DFT results in the DFT code's r²SCAN+U, shifted by a fit to the scale of the DFT code's r²SCAN+U+rVV10. Only the shift depends on structures that a learned potential relaxed."]}, "run_times": {"this_property": ["r²SCAN single point (14 atoms, 100 k-points, spin-polarised, light settings): 22 s on 4 vCPUs (AMD EPYC).", "r²SCAN single point with exchange couplings (14 atoms, 120 k-points, spin-polarised): 3.7 min on 16 vCPUs (Intel Xeon).", "UppASD, classical Heisenberg Monte Carlo temperature scan with the model's ground state and spin waves (4 spins and 512 couplings per cell, supercells of some thousands of spins): 4.0 min on 2 vCPUs (AMD EPYC).", "UppASD, classical Heisenberg Monte Carlo temperature scan with the model's ground state and spin waves, repeated with runs 16 times as long (4 spins and 512 couplings per cell, supercells of some thousands of spins): 18 min on 4 vCPUs (AMD EPYC).", "Together these used 2.4 vCPU-hours."]}}